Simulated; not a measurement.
{"formula": "Sb", "space_group": "Cmce", "property": "one free layer's structure and bands, and the energy to peel it off the crystal", "method": {"name": "r²SCAN+rVV10, with HSE06 for the gap that is marked so", "program": "dft", "known_error": "In our tests its exfoliation energies lay within the wide scatter of measurements for three crystals and 35% under the one measurement for a fourth, the gaps of 11 monolayers were on average a fifth narrower than tunnelling spectra give on a substrate (which itself narrows them), and the ionisation energies of three dichalcogenides were within 0.15 eV of the usual values on a substrate, so that with the narrow gaps their affinities came out 0.4 to 0.6 eV too large, while wide-gap BN's ionisation energy was 1.5 eV too small. Those tests were all without HSE06."}, "notes": ["X lies along the layer's a, and Y along its b.", "The layer's other figures leave out spin–orbit coupling.", "The layer was relaxed with about 14 Å of vacuum between its images, keeping its symmetry, and wasn't tested for distortions or unstable vibrations. Its cell is converged to about 0.3% by its stress, with any steps made between relaxations in fixed cells.", "The space group and the ground state are the bulk crystal's, as are the sizes of the errors in the later notes, though their warnings about the method hold for the layer too."], "caution": "Some of these results are doubtful; see the notes after them.", "values": {"exfoliation_energy_meV_per_Å2": 29.2, "exfoliation_energy_meV_per_atom": 151, "layer_band_gap_eV": 0.37, "layer_gap_is_direct": false, "layer_least_direct_gap_eV": 0.53, "layer_valence_top_at": "a point 0.8 of the way from Γ to Y", "layer_conduction_bottom_at": "Γ", "layer_band_gap_hse06_eV": 0.65, "layer_band_gap_with_spin_orbit_eV": 0.32, "layer_ionisation_energy_eV": 4.1, "layer_electron_affinity_eV": 3.73, "layer_magnetic_order": "none", "layer_thickness_between_outermost_nuclei_Å": 2.78, "layer_strain_when_freed_percent": {"least": -1.3, "greatest": 4.2}, "layer_spacing_in_the_crystal_Å": 6.16, "shortest_contact_between_layers_Å": 4.0}, "structure": {"free_layer": {"layer_group_in_its_standard_setting": "pman", "cell": {"a": 4.235, "b": 5.04, "gamma": 90.0}, "columns": ["element", "x", "y", "height_Å"], "atoms": [["Sb", 0.0, 0.9439, -1.389], ["Sb", 0.5, 0.5561, -1.389], ["Sb", 0.0, 0.0561, 1.389], ["Sb", 0.5, 0.4439, 1.389]], "relaxed_in": "r²SCAN+rVV10"}, "bulk_crystal": {"cell": {"a": 4.29, "b": 12.311, "c": 4.835}, "sites": [["Sb", "8f", 0, 0.1145, 0.0498]], "relaxed_in": "r²SCAN+rVV10", "starting_structure": "a calculated one from the Alexandria database"}}, "ground_state": {"method": "r²SCAN+rVV10", "program": "dft", "energy_above_hull_meV_per_atom": 39, "magnetic_order": "none"}, "notes_on_the_results": {"notes": ["Where the edges lie is less sure than the gap, since other valleys may come close.", "In HSE06, by the DFT code, at the same positions and without spin–orbit coupling, the layer's gap is 0.65 eV, direct or nearly so. The crystal's gap in HSE06 is zero.", "In the DFT code's r²SCAN+rVV10, the layer's gap is 0.32 eV with spin–orbit coupling and 0.37 eV without.", "The shortest contact between the crystal's layers is Sb–Sb, which may be partly a chemical bond, unlike those in the van der Waals crystals of our tests.", "The remaining notes are on the crystal's structure and ground state.", "Another structure of this formula, a measured one (COD 9009655) in space group R-3m, lies 38 meV per atom below the crystal."]}, "run_times": {"this_property": ["r²SCAN+rVV10 single point, 5 runs (4 atoms, 1,716 k-points): 10 to 17 s each on 16 vCPUs (AMD EPYC), summing to 70 s.", "r²SCAN+rVV10 single point, 3 runs (4 atoms, cell with vacuum): from 10 s (48 k-points) to 16 s (156 k-points) on 4 vCPUs (AMD EPYC), summing to 36 s.", "r²SCAN+rVV10 relaxation in a fixed cell, 6 runs (4 atoms, 156 k-points, cell with vacuum, 4 steps): 8 to 13 s each on 16 vCPUs (AMD EPYC), summing to 65 s.", "r²SCAN+rVV10 single point with band energies, 8 runs (4 atoms, 48 k-points, cell with vacuum): from 12 s (bands at 20 k-points) to 23 s (bands at 99 k-points) on 4 vCPUs (AMD EPYC), summing to 2.2 min.", "HSE06 single point with band energies, 2 runs (4 atoms): 10 s (50 k-points, bands at 6 k-points) and 15 s (144 k-points, bands at 10 k-points) on 16 vCPUs (AMD EPYC).", "r²SCAN+rVV10+SOC single point with band energies (4 atoms, 40 k-points, bands at 14 k-points, cell with vacuum): 9 s on 16 vCPUs (AMD EPYC).", "Together these used 56 vCPU-minutes."]}}